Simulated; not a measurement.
{"series": "H that leaves one passivated site, to end in a nearby bond (at H122, a dangling bond on Si, backed by three Si (a model of the Pb1 centre)) in a stack of Si₄O₅N₂ on Si(001), by the charge", "what_changes": "the charge", "about": "These values are gathered from the members' own records, and the series may have further members that aren't given here. A pair of members is compared in the methods that have both. The methods disagree on it if two put it in opposite orders, each by more than any stated margin, and it's otherwise too close to tell if one is within that margin. Signs are counted likewise. A percentage is null where the mean size is within the margin. Agreement between methods doesn't show that they're right.", "quantities": [{"quantity": "the barrier from the start, in eV", "methods_and_checks": ["Plane-wave PAW DFT, with waves that fade out about a cutoff of 510 eV and end at 561, the one k-point (¼, ¼, ¼) and 0.01 eV of Gaussian smearing. A learned potential proposed each route, and r²SCAN and HSE06 each relaxed its ends and its elastic band, unless a member's note says otherwise. The other hybrids are single points on HSE06's path, and the other functionals on r²SCAN's. Each member has its own lowest route, so the partner atoms can differ, as well as what the series changes. A route has a start and an end. Each is this route's own local minimum, with the reactants or the products side by side, and their lowest form can lie well under it. Against 10 measured activation energies of H₂'s reaction with dangling bonds and of the H's loss, with zero-point terms, HSE06 was 0.35 eV off on average (16% of their size). That missed our marks, but beat predicting no change between like cases. The others' mean misses were: HISS 0.36 eV (17%), r²SCAN 0.39 eV (18%). At the Si and Ge of a channel, its barriers counted from H₂ in the gas were on average 0.33 eV too low (21%), and its energies to free an H atom 0.48 eV too high (18%). Some of the measured barriers count from H₂ dissolved in the oxide, which could move that first error by 0.1 eV (6%) either way. Those are all in Si, SiGe, SiC or SiO₂, and no other material's, passivant's or step's energy was checked."], "members": [{"member": "−1", "note": "It breaks Si2–H237 and Si4–Si10. It forms Si4–H237 and Si10–H237. The hybrids' values are single points on r²SCAN's path. In r²SCAN another route's end, with the products placed otherwise, lies 0.37 eV under this one's, so the barrier from there is that much higher. In HSE06, HISS and r²SCAN throughout the step a carrier stays in the stack's own bands, or on atoms further from the site, so the reacting atoms have another charge than the cell's, and the energies have no correction.", "HSE06": 2.48, "HISS": 2.75, "r²SCAN": 2.41}, {"member": "no added charge", "note": "It breaks Si2–H237 and Si4–Si10. It forms Si4–H237 and Si10–H237. In r²SCAN another route's end, with the products placed otherwise, lies 0.38 eV under this one's, so the barrier from there is that much higher.", "HSE06": 2.5, "HISS": 2.79, "r²SCAN": 2.42, "RPBE": 2.23}], "agreement": {"margin": 0.05, "all methods": {"on_each_member's_sign": {"agree": 2, "disagree": 0}, "on_each_pair's_order": {"agree": 0, "disagree": 0, "too_close_to_tell": 1}}, "HISS against HSE06": {"on_each_member's_sign": {"agree": 2, "disagree": 0}, "on_each_pair's_order": {"agree": 0, "disagree": 0, "too_close_to_tell": 1}, "mean_difference": 0.28, "mean_absolute_difference_as_percent_of_the_mean_size": 11.2, "mean_absolute_difference_in_changes_between_members_as_percent_of_their_mean_size": null}, "r²SCAN against HSE06": {"on_each_member's_sign": {"agree": 2, "disagree": 0}, "on_each_pair's_order": {"agree": 0, "disagree": 0, "too_close_to_tell": 1}, "mean_difference": -0.075, "mean_absolute_difference_as_percent_of_the_mean_size": 3.0, "mean_absolute_difference_in_changes_between_members_as_percent_of_their_mean_size": null}}}, {"quantity": "the reverse barrier, in eV", "methods_and_checks": ["Plane-wave PAW DFT, with waves that fade out about a cutoff of 510 eV and end at 561, the one k-point (¼, ¼, ¼) and 0.01 eV of Gaussian smearing. A learned potential proposed each route, and r²SCAN and HSE06 each relaxed its ends and its elastic band, unless a member's note says otherwise. The other hybrids are single points on HSE06's path, and the other functionals on r²SCAN's. Each member has its own lowest route, so the partner atoms can differ, as well as what the series changes. A route has a start and an end. Each is this route's own local minimum, with the reactants or the products side by side, and their lowest form can lie well under it. Against 10 measured activation energies of H₂'s reaction with dangling bonds and of the H's loss, with zero-point terms, HSE06 was 0.35 eV off on average (16% of their size). That missed our marks, but beat predicting no change between like cases. The others' mean misses were: HISS 0.36 eV (17%), r²SCAN 0.39 eV (18%). At the Si and Ge of a channel, its barriers counted from H₂ in the gas were on average 0.33 eV too low (21%), and its energies to free an H atom 0.48 eV too high (18%). Some of the measured barriers count from H₂ dissolved in the oxide, which could move that first error by 0.1 eV (6%) either way. Those are all in Si, SiGe, SiC or SiO₂, and no other material's, passivant's or step's energy was checked."], "members": [{"member": "−1", "note": "It breaks Si2–H237 and Si4–Si10. It forms Si4–H237 and Si10–H237. The hybrids' values are single points on r²SCAN's path. In r²SCAN another route's end, with the products placed otherwise, lies 0.37 eV under this one's, so the barrier from there is that much higher. In HSE06, HISS and r²SCAN throughout the step a carrier stays in the stack's own bands, or on atoms further from the site, so the reacting atoms have another charge than the cell's, and the energies have no correction.", "HSE06": 0.36, "HISS": 0.46, "r²SCAN": 0.35}, {"member": "no added charge", "note": "It breaks Si2–H237 and Si4–Si10. It forms Si4–H237 and Si10–H237. In r²SCAN another route's end, with the products placed otherwise, lies 0.38 eV under this one's, so the barrier from there is that much higher.", "HSE06": 0.36, "HISS": 0.46, "r²SCAN": 0.34, "RPBE": 0.24}, {"member": "+1", "note": "It breaks Si2–H237 and Si4–Si10. It forms Si4–H237 and Si10–H237. In r²SCAN another route's end, with the products placed otherwise, lies 0.51 eV under this one's, so the barrier from there is that much higher.", "HSE06": 0.23, "HISS": 0.35, "r²SCAN": 0.18}], "agreement": {"margin": 0.05, "all methods": {"on_each_member's_sign": {"agree": 3, "disagree": 0}, "on_each_pair's_order": {"agree": 2, "disagree": 0, "too_close_to_tell": 1}}, "HISS against HSE06": {"on_each_member's_sign": {"agree": 3, "disagree": 0}, "on_each_pair's_order": {"agree": 2, "disagree": 0, "too_close_to_tell": 1}, "mean_difference": 0.107, "mean_absolute_difference_as_percent_of_the_mean_size": 33.7, "mean_absolute_difference_in_changes_between_members_as_percent_of_their_mean_size": 15.4}, "r²SCAN against HSE06": {"on_each_member's_sign": {"agree": 3, "disagree": 0}, "on_each_pair's_order": {"agree": 2, "disagree": 0, "too_close_to_tell": 1}, "mean_difference": -0.0267, "mean_absolute_difference_as_percent_of_the_mean_size": 8.4, "mean_absolute_difference_in_changes_between_members_as_percent_of_their_mean_size": 30.8}}}, {"quantity": "the reaction energy, in eV", "methods_and_checks": ["Plane-wave PAW DFT, with waves that fade out about a cutoff of 510 eV and end at 561, the one k-point (¼, ¼, ¼) and 0.01 eV of Gaussian smearing. A learned potential proposed each route, and r²SCAN and HSE06 each relaxed its ends and its elastic band, unless a member's note says otherwise. The other hybrids are single points on HSE06's path, and the other functionals on r²SCAN's. Each member has its own lowest route, so the partner atoms can differ, as well as what the series changes. A route has a start and an end. Each is this route's own local minimum, with the reactants or the products side by side, and their lowest form can lie well under it. Against 10 measured activation energies of H₂'s reaction with dangling bonds and of the H's loss, with zero-point terms, HSE06 was 0.35 eV off on average (16% of their size). That missed our marks, but beat predicting no change between like cases. The others' mean misses were: HISS 0.36 eV (17%), r²SCAN 0.39 eV (18%). At the Si and Ge of a channel, its barriers counted from H₂ in the gas were on average 0.33 eV too low (21%), and its energies to free an H atom 0.48 eV too high (18%). Some of the measured barriers count from H₂ dissolved in the oxide, which could move that first error by 0.1 eV (6%) either way. Those are all in Si, SiGe, SiC or SiO₂, and no other material's, passivant's or step's energy was checked."], "members": [{"member": "−1", "note": "It breaks Si2–H237 and Si4–Si10. It forms Si4–H237 and Si10–H237. The hybrids' values are single points on r²SCAN's path. In r²SCAN another route's end, with the products placed otherwise, lies 0.37 eV under this one's, so the barrier from there is that much higher. In HSE06, HISS and r²SCAN throughout the step a carrier stays in the stack's own bands, or on atoms further from the site, so the reacting atoms have another charge than the cell's, and the energies have no correction.", "HSE06": 2.12, "HISS": 2.29, "r²SCAN": 2.06}, {"member": "no added charge", "note": "It breaks Si2–H237 and Si4–Si10. It forms Si4–H237 and Si10–H237. In r²SCAN another route's end, with the products placed otherwise, lies 0.38 eV under this one's, so the barrier from there is that much higher.", "HSE06": 2.14, "HISS": 2.33, "r²SCAN": 2.08, "RPBE": 1.98}], "agreement": {"margin": 0.05, "all methods": {"on_each_member's_sign": {"agree": 2, "disagree": 0}, "on_each_pair's_order": {"agree": 0, "disagree": 0, "too_close_to_tell": 1}}, "HISS against HSE06": {"on_each_member's_sign": {"agree": 2, "disagree": 0}, "on_each_pair's_order": {"agree": 0, "disagree": 0, "too_close_to_tell": 1}, "mean_difference": 0.18, "mean_absolute_difference_as_percent_of_the_mean_size": 8.5, "mean_absolute_difference_in_changes_between_members_as_percent_of_their_mean_size": null}, "r²SCAN against HSE06": {"on_each_member's_sign": {"agree": 2, "disagree": 0}, "on_each_pair's_order": {"agree": 0, "disagree": 0, "too_close_to_tell": 1}, "mean_difference": -0.06, "mean_absolute_difference_as_percent_of_the_mean_size": 2.8, "mean_absolute_difference_in_changes_between_members_as_percent_of_their_mean_size": null}}}, {"quantity": "the top's height over the separated reactants, with the site neutral, any molecule in the gas and any carrier at the band edge of Si, in eV", "methods_and_checks": ["Plane-wave PAW DFT, with waves that fade out about a cutoff of 510 eV and end at 561, the one k-point (¼, ¼, ¼) and 0.01 eV of Gaussian smearing. A learned potential proposed each route, and r²SCAN and HSE06 each relaxed its ends and its elastic band, unless a member's note says otherwise. The other hybrids are single points on HSE06's path, and the other functionals on r²SCAN's. Each member has its own lowest route, so the partner atoms can differ, as well as what the series changes. A route has a start and an end. Each is this route's own local minimum, with the reactants or the products side by side, and their lowest form can lie well under it. Against 10 measured activation energies of H₂'s reaction with dangling bonds and of the H's loss, with zero-point terms, HSE06 was 0.35 eV off on average (16% of their size). That missed our marks, but beat predicting no change between like cases. The others' mean misses were: HISS 0.36 eV (17%), r²SCAN 0.39 eV (18%). At the Si and Ge of a channel, its barriers counted from H₂ in the gas were on average 0.33 eV too low (21%), and its energies to free an H atom 0.48 eV too high (18%). Some of the measured barriers count from H₂ dissolved in the oxide, which could move that first error by 0.1 eV (6%) either way. Those are all in Si, SiGe, SiC or SiO₂, and no other material's, passivant's or step's energy was checked."], "members": [{"member": "no added charge", "note": "It breaks Si2–H237 and Si4–Si10. It forms Si4–H237 and Si10–H237. In r²SCAN another route's end, with the products placed otherwise, lies 0.38 eV under this one's, so the barrier from there is that much higher.", "HSE06": 2.5, "HISS": 2.79, "r²SCAN": 2.42, "RPBE": 2.22}, {"member": "+1", "note": "It breaks Si2–H237 and Si4–Si10. It forms Si4–H237 and Si10–H237. In r²SCAN another route's end, with the products placed otherwise, lies 0.51 eV under this one's, so the barrier from there is that much higher.", "HSE06": 2.05, "HISS": 2.09, "r²SCAN": 2.17}], "agreement": {"margin": 0.05, "all methods": {"on_each_member's_sign": {"agree": 2, "disagree": 0}, "on_each_pair's_order": {"agree": 1, "disagree": 0}}, "HISS against HSE06": {"on_each_member's_sign": {"agree": 2, "disagree": 0}, "on_each_pair's_order": {"agree": 1, "disagree": 0}, "mean_difference": 0.165, "mean_absolute_difference_as_percent_of_the_mean_size": 7.3, "mean_absolute_difference_in_changes_between_members_as_percent_of_their_mean_size": 55.6}, "r²SCAN against HSE06": {"on_each_member's_sign": {"agree": 2, "disagree": 0}, "on_each_pair's_order": {"agree": 1, "disagree": 0}, "mean_difference": 0.02, "mean_absolute_difference_as_percent_of_the_mean_size": 4.4, "mean_absolute_difference_in_changes_between_members_as_percent_of_their_mean_size": 44.4}}}]}